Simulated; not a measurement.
{"material": "Li5Ni3N3", "structure_type": "space group P-62m", "space_group": "P-62m (189)", "method": "Plane-wave PAW DFT, on a perfect, fully ordered crystal. r²SCAN, PBEsol and RPBE each relaxed it at 0 K within its space group, and searched its primitive cell for a lower electronic or magnetic state. Each keeps its own lattice. The main method is r²SCAN, whose lattice and moments any further method takes, with no such search. Spin–orbit coupling is left out unless it's named. Each film or square line is a flawless single crystal at 295 K, with the bulk's bands, and with walls that are assumed to scatter every electron diffusely. Grain boundaries, liners, surface states and confinement are left out, so the narrowest widths only show that model's limit. It's solved in the relaxation-time approximation, in which each state takes the transport time of the nearest patch of the Fermi surface in the bulk's full Boltzmann solution for scattering by phonons. A mean is over 192 evenly spread orientations, as for long grains in series.", "lab_check": "This model passed its lab check on elemental metals' films. With diffuse faces the main method differed from 16 measured rises in resistivity of thin single-crystal films, of 6 elemental metals and nearly all from one laboratory, by 39% on average (12 too low), where our limit for passing is 50%, and gave about half of the one magnet's. It differed from 12 less certain values by a factor of 1.5 on average. An earlier study of this model missed a stricter limit on more films. Lines are unchecked. No compound has a firm check.", "conventional_cell_by_method": {"r²SCAN": {"a_A": 6.475, "c_A": 3.4421}, "PBEsol": {"a_A": 6.4488, "c_A": 3.4331}, "RPBE": {"a_A": 6.6441, "c_A": 3.4885}}, "primitive_cell_in_r²SCAN": {"vectors_A": [[6.475, 0.0, 0.0], [-3.2375, 5.6076, 0.0], [0.0, 0.0, 3.4421]], "fractional_sites": [["Li", 0.3333, 0.6667, 0.0], ["Li", 0.6667, 0.3333, 0.0], ["Li", 0.2634, 0.0, 0.0], ["Li", 0.0, 0.2634, 0.0], ["Li", 0.7366, 0.7366, 0.0], ["Ni", 0.6329, 0.0, 0.5], ["Ni", 0.0, 0.6329, 0.5], ["Ni", 0.3671, 0.3671, 0.5], ["N", 0.634, 0.0, 0.0], ["N", 0.0, 0.634, 0.0], ["N", 0.366, 0.366, 0.0]]}, "largest_difference_from_a_fuller_solution_on_the_Cartesian_axes_at_5_to_20_nm_percent": {"r²SCAN": 5.3, "PBEsol": 6.1, "RPBE": 8.1}, "widths_nm": [2, 3, 4, 5, 7, 10, 15, 20, 30, 50], "mean_resistivity_uohm_cm": {"r²SCAN": {"bulk": 32.8, "film": [667.0, 457.0, 351.0, 287.0, 214.0, 158.0, 115.0, 93.6, 71.9, 54.8], "line": [1200.0, 811.0, 615.0, 497.0, 362.0, 261.0, 183.0, 144.0, 105.0, 74.0]}, "PBEsol": {"bulk": 34.4, "film": [562.0, 388.0, 300.0, 247.0, 186.0, 140.0, 103.0, 85.2, 67.0, 52.7], "line": [1030.0, 698.0, 530.0, 430.0, 315.0, 229.0, 162.0, 128.0, 95.3, 69.0]}, "RPBE": {"bulk": 36.0, "film": [707.0, 484.0, 372.0, 305.0, 227.0, 169.0, 123.0, 99.9, 77.1, 59.0], "line": [1270.0, 857.0, 650.0, 525.0, 383.0, 277.0, 194.0, 153.0, 112.0, 79.1]}}, "least_and_most_of_the_orientations_tried_in_r²SCAN_uohm_cm": {"film": {"5 nm": [1.56, 804.0], "10 nm": [1.27, 419.0], "20 nm": [1.11, 227.0]}, "line": {"5 nm": [2.21, 876.0], "10 nm": [1.6, 457.0], "20 nm": [1.28, 247.0]}}, "by_top_face_in_r²SCAN_uohm_cm": {"(0001), with the current along [11-20]": {"film": {"5 nm": 804.0, "10 nm": 419.0, "20 nm": 227.0}, "line": {"5 nm": 844.0, "10 nm": 439.0, "20 nm": 237.0}}, "(0001), with the current at right angles to [11-20]": {"film": {"5 nm": 804.0, "10 nm": 419.0, "20 nm": 227.0}, "line": {"5 nm": 855.0, "10 nm": 445.0, "20 nm": 240.0}}, "(10-10), with the current along [0001]": {"film": {"5 nm": 1.56, "10 nm": 1.27, "20 nm": 1.11}, "line": {"5 nm": 2.21, "10 nm": 1.6, "20 nm": 1.28}}, "(10-10), with the current at right angles to [0001]": {"film": {"5 nm": 92.4, "10 nm": 73.9, "20 nm": 62.6}, "line": {"5 nm": 844.0, "10 nm": 439.0, "20 nm": 237.0}}, "(11-20), with the current along [0001]": {"film": {"5 nm": 1.63, "10 nm": 1.3, "20 nm": 1.12}, "line": {"5 nm": 2.21, "10 nm": 1.61, "20 nm": 1.28}}, "(11-20), with the current at right angles to [0001]": {"film": {"5 nm": 135.0, "10 nm": 93.0, "20 nm": 70.2}, "line": {"5 nm": 855.0, "10 nm": 445.0, "20 nm": 240.0}}, "(10-11), with the current along [-12-10]": {"film": {"5 nm": 680.0, "10 nm": 357.0, "20 nm": 196.0}, "line": {"5 nm": 874.0, "10 nm": 456.0, "20 nm": 247.0}}, "(10-11), with the current at right angles to [-12-10]": {"film": {"5 nm": 478.0, "10 nm": 252.0, "20 nm": 140.0}, "line": {"5 nm": 520.0, "10 nm": 273.0, "20 nm": 150.0}}}, "mean_resistivity_of_a_10_nm_line": {"range_across_methods_as_percent_of_their_mean": 19.0, "over_copper's_in_the_same_functional": {"r²SCAN": 32.2, "PBEsol": 28.5, "RPBE": 31.9}}, "mean_resistivity_of_a_5_nm_line": {"range_across_methods_as_percent_of_their_mean": 20.0, "over_copper's_in_the_same_functional": {"r²SCAN": 34.2, "PBEsol": 30.0, "RPBE": 34.0}}, "run_times": ["r²SCAN relaxation of the crystal, with a search for lower electronic states, in the DFT code (11 atoms): 354 s on 32 vCPUs (Intel Xeon).", "PBEsol relaxation of the crystal, with a search for lower electronic states, in the DFT code (11 atoms): 79 s on 32 vCPUs (Intel Xeon).", "RPBE relaxation of the crystal, with a search for lower electronic states, in the DFT code (11 atoms): 185 s on 32 vCPUs (Intel Xeon).", "r²SCAN phonons and phonon-limited resistivity, in the DFT code (11 atoms): 7,739 s on 32 vCPUs (AMD EPYC 9755).", "PBEsol phonons and phonon-limited resistivity, in the DFT code (11 atoms): 2,530 s on 32 vCPUs (AMD EPYC).", "RPBE phonons and phonon-limited resistivity, in the DFT code (11 atoms): 217 s on one H100."]}